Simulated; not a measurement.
{"formula": "NaYGe2Br8", "space_group": "P-1", "property": "relaxed structure and formation energy", "method": {"name": "r²SCAN+rVV10", "program": "dft"}, "notes": ["A learned potential took the relaxation's first steps, and DFT finished it. No distortion of lower symmetry was looked for, except any that an order of spins or orbitals brings, so the crystal may be unstable against one.", "The hull is built from a list of measured and predicted phases of these elements, in the same method. Most of those were relaxed by a learned potential and then loosely by DFT, which in a few left the potential's cell as it was.", "In our tests the cohesive energies of 22 transition metals missed by 0.4 eV per atom on average, and a compound carries its elements' errors in proportion.", "A label such as Br1 counts that element's sites, in the structure's order.", "Our list of phases has no other structure of this formula, so none was compared.", "The gap of a halide in r²SCAN+rVV10 is typically 25 to 35% too narrow, by our tests."], "values": {"formation_energy_eV_per_atom": -1.26, "energy_above_hull_meV_per_atom": 31, "cohesive_energy_eV_per_atom": 3.38, "band_gap_eV": 2.98, "gap_is_direct": true, "least_direct_gap_eV": 2.98, "density_g_per_cm3": 4.03, "volume_Å3_per_atom": 30.75, "magnetic_order": "none", "dimensions_of_bonding": 3, "is_polar": false, "nearest_neighbours_Å": {"Ge–Br": 2.51, "Y–Br": 2.78, "Na–Br": 2.86}, "neighbours": {"Na": "6 Br (2 at 2.86, 2 at 2.89 and 2 at 2.99 Å) [NaBr₆ octahedron, angles 83 to 97°]", "Y": "6 Br (2 at 2.78, 2 at 2.80 and 2 at 2.81 Å) [YBr₆ octahedron, angles 86 to 94°]", "Ge": "6 Br at 2.51 to 3.26 Å [GeBr₆ octahedron, uneven bonds, angles 84 to 96°]", "Br1 and Br3": "1 Y at 2.78 to 2.80 Å, 1 Na at 2.86 to 2.89 Å and 1 Ge at 2.79 to 2.88 Å", "Br2": "2 Ge at 2.69 and 3.26 Å and 1 Y at 2.81 Å", "Br4": "2 Ge at 2.51 and 2.98 Å and 1 Na at 2.99 Å"}, "lowest_mixture_of_other_formulas": [{"formula": "GeBr2", "space_group": "P2_1/c", "share_of_atoms": 0.5, "formation_energy_eV_per_atom": -0.563, "structure_is_from": "the Materials Project"}, {"formula": "YBr3", "space_group": "C2/m", "share_of_atoms": 0.333, "formation_energy_eV_per_atom": -2.13, "structure_is_from": "the Materials Project"}, {"formula": "NaBr", "space_group": "Fm-3m", "share_of_atoms": 0.167, "formation_energy_eV_per_atom": -1.8, "structure_is_from": "the Materials Project"}], "energy_above_that_mixture_meV_per_atom": 31}, "structure": {"cell": {"a": 6.395, "b": 6.92, "c": 8.342, "alpha": 88.97, "beta": 90.01, "gamma": 88.55}, "sites": [["Na", "1a", 0, 0, 0], ["Y", "1b", 0, 0, 0.5], ["Ge", "2i", 0.4781, 0.473, 0.2411], ["Br", "2i", 0.2369, 0.829, 0.2594], ["Br", "2i", 0.2401, 0.3344, 0.4804], ["Br", "2i", 0.2654, 0.8595, 0.745], ["Br", "2i", 0.2604, 0.3511, 0.0163]], "relaxed_in": "r²SCAN+rVV10", "before_relaxation": {"source": "a calculated one from the Alexandria database", "space_group": "P-1", "cell": {"a": 6.616, "b": 7.026, "c": 8.55, "alpha": 88.51, "beta": 89.18, "gamma": 87.9}, "sites": [["Na", "1a", 0, 0, 0], ["Y", "1b", 0, 0, 0.5], ["Ge", "2i", 0.4729, 0.4733, 0.2421], ["Br", "2i", 0.2285, 0.825, 0.2612], ["Br", "2i", 0.2468, 0.324, 0.4803], ["Br", "2i", 0.2506, 0.8486, 0.7403], ["Br", "2i", 0.2756, 0.3484, 0.0172]]}}, "notes_on_the_results": {"notes": ["Through its 6 Br, Na shares edges with 2 Y, and corners with 8 Ge. Through its 6 Br, Y shares edges with 2 Na, and corners with 8 Ge. Through its 6 Br, Ge shares edges with 2 Ge, and corners with 4 Na and 4 Y.", "The formation energy is relative to bcc Na, hcp Y (ferromagnetic in r²SCAN+rVV10, unlike the real metal; the moments lower that metal by about 40 meV per Y atom), diamond Ge and solid Br₂.", "No moments survive from a start with parallel spins.", "The band gap is direct, at the zone-boundary point k = (0.5, 0, −0.5). Here k is in the reciprocal axes of the conventional cell."], "on_the_method": {"known_error": "On compounds with a large volume per atom in our tests, it missed measured formation enthalpies by 0.06 eV per atom and volumes by 1.7% on average. Its competing phases and elements may have used any of our builds. Put on one zero, their energies agreed within 0.13 meV per atom in nine of ten, but about one magnetic run in fifty ended in another state."}}, "run_times": {"relaxation_and_ground_state": ["The learned potential PET-MAD, first guess at the structure, which DFT may not use (12 atoms): 11 s on 4 vCPUs (AMD EPYC).", "r²SCAN+rVV10 single point (12 atoms, 24 k-points, spin-polarised): 8 s on 16 vCPUs (Intel Xeon).", "r²SCAN+rVV10 relaxation, 2 runs (12 atoms): 10 s (108 k-points, 2 steps) and 19 s (24 k-points, 10 steps) on 16 vCPUs (Intel Xeon).", "r²SCAN+rVV10 single point with band energies, 3 runs (12 atoms, 36 k-points): from 6 s (bands at 30 k-points) to 11 s (bands at 31 k-points) on 16 vCPUs (Intel Xeon), summing to 28 s.", "Together these used 18 vCPU-minutes."]}}